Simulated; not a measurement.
{"formula": "HoPO4", "space_group": "I4_1/amd", "property": "relaxed structure and ground state", "method": {"name": "HSEsol", "program": "our DFT code", "in_general": "The crystal is relaxed with density functional theory in our DFT code, a plane-wave PAW code, using HSEsol, a hybrid of PBEsol with a quarter of exact exchange at short range, with spin. DFT starts from a learned potential's guess (PET-MAD or PET-OMat) where that lies near the starting structure, and from the starting structure too where the guess goes far. A few collinear magnetic orders are tried wherever a moment survives, and the relaxation keeps the starting symmetry unless such an order lowers it. All this is at 0 K, for perfectly ordered crystals, without zero-point energy, spin–orbit coupling, a Hubbard U or long-range dispersion forces. Here r²SCAN relaxes each crystal first and searches its magnetic orders. HSEsol then relaxes it again on a coarser k-mesh, and its energy is corrected to the usual mesh by the change that r²SCAN shows between the two. In HSE06, where we tested it, that leaves an error of about 2 meV per atom in an insulator, and up to 20 in a metal. Where both functionals give a crystal no moments and a gap of over 0.15 eV, and r²SCAN shows that the coarser mesh displaces its structure, that is corrected in the same way.", "caveats": ["Holding 4f in the core can leave false steps in formation energy against La and Lu, which keep it in the valence. We haven't measured them in HSEsol. A frozen 4f shell overstates the lanthanides' contraction. In our r²SCAN tests against measured cells, insulators' volumes were typically 2% too large with Pr or Nd and 1 to 2% too small with Dy to Tm, against 0.5% too large with Y, La or Lu.", "HSEsol keeps HSE06's screening length, which HSE06's authors chose partly by its agreement with 13 solids' measured band gaps, and this crystal may have been among them.", "Our PAW files hold the 4f electrons of Ho in the core, as those of a trivalent ion, so its 4f moments and levels are left out unless a method treats that shell by name."]}, "notes": ["Ho is calculated as trivalent, with its 4f electrons held in the core, so their moment and levels are left out. Its PAW file is pslibrary's, regenerated by Quantum ESPRESSO 7.5's atomic code with an added f projector that was set by agreement with VASP.", "Holding 4f in the core can leave false steps in formation energy against La and Lu, which keep it in the valence. We haven't measured them in HSEsol. A frozen 4f shell overstates the lanthanides' contraction. In our r²SCAN tests against measured cells, insulators' volumes were typically 2% too large with Pr or Nd and 1 to 2% too small with Dy to Tm, against 0.5% too large with Y, La or Lu."], "structure": {"origin_choice": 2, "cell": {"a": 6.818, "c": 5.946}, "sites": [["Ho", "4a", 0, 0.75, 0.125], ["P", "4b", 0, 0.25, 0.375], ["O", "16h", 0, 0.0745, 0.214]], "relaxed_in": "HSEsol", "starting_structure": "a measured one from the Crystallography Open Database", "before_relaxation": {"space_group": "I4_1/amd", "origin_choice": 2, "cell": {"a": 6.877, "c": 6.018}, "sites": [["Ho", "4a", 0, 0.75, 0.125], ["P", "4b", 0, 0.25, 0.375], ["O", "16h", 0, 0.0757, 0.2165]]}}, "values": {"volume_Å3_per_atom": 11.51, "density_g_per_cm3": 6.25, "formation_energy_eV_per_atom": -3.302, "band_gap_eV": 8.08, "least_direct_gap_eV": 8.13, "magnetic_order_without_4f_moments": "none"}, "measured": ["Measured at an unlisted temperature: a = 6.877 Å and c = 6.018 Å (Ni et al., American Mineralogist 80, 21, 1995; COD 9001657). The relaxed volume is 2.9% smaller. In the measured cell, the relaxed fractional coordinates put every atom within 0.02 Å of its measured place."], "notes_on_the_results": {"notes": ["Relaxed HoPO₄: space group I4_1/amd, 12 atoms in the primitive cell, 11.51 Å³ per atom, 6.25 g/cm³", "Neighbours: Ho has 8 O (4 at 2.27 and 4 at 2.34 Å) [distorted HoO₈ triangular dodecahedron]. P has 4 O at 1.53 Å. O has 1 P at 1.53 Å and 2 Ho at 2.27 and 2.34 Å. The shortest Ho–Ho distance is 3.72 Å.", "Formation energy: −3.302 eV per atom, from hcp Ho (space group P6_3/mmc, with weak ferromagnetic 5d moments in HSEsol), black P (space group Cmce; measured enthalpies start from red P or else from white P, which lies higher) and O₂ molecules.", "Magnetism: no moments. Ho's 4f moment is left out, since its 4f electrons are held in the core.", "r²SCAN had relaxed the crystal to 11.76 Å³ per atom.", "Band gap (HSEsol): 8.08 eV, indirect, from Γ to a point near k = (0.34, 0.34, 0). The least direct gap is 8.13 eV, at Γ. On this structure r²SCAN's gap is 6.99 eV, and its least direct gap is 7.12 eV. Here k is in the reciprocal axes of the conventional cell."]}, "run_times": {"this_calculation": ["Our DFT code, r²SCAN single point, 4 runs (12 atoms): from 5 s (3×3×3 k-mesh) to 20 s (4×4×4 k-mesh, spin-polarised) on 4 vCPUs (Intel Xeon), summing to 50 s.", "Our DFT code, r²SCAN relaxation (12 atoms, 4×4×4 k-mesh, 6 steps): 21 s on 4 vCPUs (Intel Xeon).", "Our DFT code, HSEsol relaxation (12 atoms, 3×3×3 k-mesh, 5 steps): 30 s on 16 vCPUs (AMD EPYC).", "Our DFT code, r²SCAN single point with band energies, 2 runs (12 atoms, 4×4×4 k-mesh): 13 s (bands at 10 k-points) and 22 s (bands at 51 k-points) on 4 vCPUs (Intel Xeon).", "Our DFT code, HSEsol single point with band energies (12 atoms, 32 k-points, bands at 1 k-point): 15 s on 16 vCPUs (Intel Xeon).", "Together these used 19 vCPU-minutes."]}}